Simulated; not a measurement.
{"material": "amorphous SiO₂/largely crystalline HfO₂ with an oxide layer of 50% Ca and 50% Sn", "family": "dipole layers between amorphous silica and largely crystalline hafnia", "design": {"dopant": "Sn", "codopant": "Ca", "share": 50}, "added_cations_1e14_per_cm2": {"Ca": 3.63, "Sn": 3.63}, "method": "Learned potentials made this structure. NEP89 quenched the two films, and PET-MAD relaxed them, and then, with every mass set to 25 u, melted the middle of the stack at 5000 K, held it at 3200 K for 4.5 ps, cooled it to 1400 K in 9 ps and then to 100 K, and relaxed it. r²SCAN at 500 eV (PAW, Γ point, dipole correction) then relaxed it for up to 12 steps, towards 0.12 eV/Å. Atoms tagged 0 stayed where the potentials put them, and those tagged 2 moved as one body. The undoped stacks' and crystalline oxides' values were calculated beforehand in the DFT code, with the same PAW files. A threshold shift is the vacuum step of a blank, which is the same stack with a layer of HfO₂, less this stack's.", "check_against_measurements": "This method missed its check: for six elements, differences between mean shifts were 0.32 V off, where 0.25 was allowed and predicting no change gives 0.44. That supports a large change's direction, and not its size. The other quantities are unchecked. No measured shift was compared for Ca. No measured shift was compared for Sn.", "limits": "There is no silicon channel, gate metal or fixed charge, and the layer was put at the interface by hand. The potentials have no explicit long-range electrostatics. PET-MAD's energies favour large dipoles more than r²SCAN's do, so it probably exaggerates differences between layers. The slab's free faces can set its gap. The melt's height is fixed by an assumed volume for each oxide, which the added thickness mostly repeats.", "note": "This is one small glass. Its step scatters from glass to glass by 0.6 to 1.2 V, depending on the layer, so only the mean of many is a prediction. A state's shares are as the DFT code divides it among the atoms, and another division would give other shares.", "zero_of_the_shifts": "The blank only adds HfO₂ to HfO₂, which should shift nothing, yet its vacuum step lies 0.26 ± 0.05 V from that of the stack with no layer, for an unknown cause. So the zero of these shifts is unsure by about that much, and those from the blank were mostly more negative than the measured ones.", "threshold_shift_of_all_cells_V": {"mean": -0.522, "standard_error": 0.074, "cells": 123, "mean_from_the_stack_with_no_layer": -0.273}, "r2SCAN": {"vacuum_step_hafnia_less_silica_eV": -1.37, "slab_gap_eV": 3.529, "highest_filled_state_shares": {"O": 0.95, "Si": 0.0, "Hf": 0.02, "Ca": 0.02, "Sn": 0.01}, "lowest_empty_state_shares": {"O": 0.59, "Si": 0.01, "Hf": 0.09, "Ca": 0.04, "Sn": 0.28}, "threshold_shift_V": -0.274, "largest_force_left_eV_per_angstrom": 0.774, "dopants": {"Ca": {"effective_coordination_number": 4.34, "oxygen_bond_angstrom": 2.294, "share_of_its_oxygens_on_Si": 0.19, "share_of_its_oxygens_on_Hf": 0.62}, "Sn": {"effective_coordination_number": 4.86, "oxygen_bond_angstrom": 2.019, "share_of_its_oxygens_on_Si": 0.17, "share_of_its_oxygens_on_Hf": 0.67}}, "Si_O_Si_bridges": 45, "oxygens_on_one_Si": 6, "O_O_bonds": 0}, "structure_from_the_learned_potentials": {"cell_angstrom": [10.5, 10.5, 29.0], "elements": "O Si Si O O Si Si O O Si O O Si O O O O O Si O O O O O O O O O Si O O Si O O O Si Si O O O Si O O O Si O O Si O O Si Si Si O Si O O O O Si O O Si Si Si O Si Si O O O O O O Hf O Hf Hf O O O O Hf Hf O Hf O O O O O O Hf Hf O O Hf Hf O O Hf O O Hf Hf O O O O Hf Hf O O Hf O O Hf O O O O O Hf O O Hf O Hf O Hf O O O O Hf O O O Hf O O O O Hf Ca O Sn O O Ca Ca O Sn O Sn O O O Ca O O O Sn O", "tags": "01110100000101101000111101010101000000001111011110100011100101011101100111221122212122111222121122112212222111121121112212121211122222121122112111111111111111111111", "positions_angstrom": [[0.079, 10.281, 7.699], [7.477, 2.294, 11.775], [7.303, 5.071, 11.07], [1.238, 3.756, 9.884], [1.404, 2.57, 7.495], [6.66, 3.023, 9.132], [5.028, 10.358, 7.063], [2.867, 2.865, 5.385], [10.083, 4.404, 7.719], [9.795, 4.608, 6.107], [2.537, 8.238, 8.468], [7.695, 2.255, 10.124], [1.362, 2.436, 5.874], [8.684, 8.112, 11.235], [4.17, 0.322, 10.89], [9.0, 10.304, 5.54], [6.633, 7.412, 9.421], [5.268, 10.115, 8.643], [1.043, 3.939, 8.295], [8.203, 4.44, 5.756], [8.592, 9.112, 8.917], [6.1, 6.12, 11.511], [1.439, 1.516, 11.14], [1.121, 9.436, 10.018], [4.459, 1.349, 6.76], [10.127, 6.639, 12.838], [0.972, 0.906, 5.483], [4.46, 8.175, 10.561], [0.024, 10.211, 6.062], [1.446, 3.904, 12.512], [4.045, 9.175, 6.53], [4.684, 1.888, 10.942], [6.815, 3.069, 7.539], [0.403, 8.743, 5.54], [2.076, 5.134, 7.9], [9.358, 0.05, 8.751], [3.682, 5.298, 8.122], [0.218, 3.483, 5.347], [10.279, 6.094, 5.658], [7.656, 1.917, 5.42], [5.319, 6.786, 10.222], [8.801, 5.631, 10.788], [7.45, 3.907, 12.159], [3.502, 2.923, 11.317], [0.621, 7.326, 6.281], [4.237, 5.687, 9.633], [5.878, 1.896, 12.027], [5.082, 9.674, 10.196], [6.619, 9.642, 10.743], [2.228, 7.192, 6.07], [10.196, 6.777, 14.472], [4.264, 2.882, 6.231], [7.805, 0.562, 6.285], [8.265, 0.832, 7.83], [0.632, 0.114, 11.069], [5.222, 2.346, 9.486], [6.75, 4.563, 9.625], [6.435, 10.212, 6.281], [4.238, 3.925, 7.489], [9.709, 6.854, 11.3], [4.31, 6.599, 7.369], [0.578, 7.04, 10.393], [3.308, 7.849, 7.079], [1.872, 3.051, 11.211], [1.053, 8.058, 9.146], [9.791, 0.578, 10.2], [7.058, 3.302, 5.968], [7.635, 8.553, 10.078], [3.549, 5.746, 14.541], [5.545, 3.432, 5.352], [0.199, 7.421, 7.865], [8.515, 1.488, 12.603], [9.572, 7.228, 20.111], [9.902, 8.4, 17.87], [4.187, 3.709, 22.127], [0.305, 3.712, 23.602], [5.983, 8.936, 19.402], [3.094, 7.487, 18.338], [5.602, 5.464, 21.644], [3.073, 5.459, 21.839], [2.747, 0.208, 23.65], [2.184, 9.301, 18.901], [6.85, 1.958, 23.228], [0.031, 5.468, 19.495], [8.324, 5.459, 21.84], [6.851, 8.958, 23.228], [1.302, 4.051, 18.903], [8.918, 7.055, 15.41], [6.893, 5.362, 16.9], [7.996, 7.207, 23.651], [5.556, 3.712, 23.6], [5.6, 1.962, 21.642], [5.089, 5.614, 15.902], [1.602, 8.956, 23.229], [7.734, 2.954, 15.786], [9.558, 3.751, 20.082], [1.601, 5.458, 23.23], [4.188, 7.209, 22.129], [7.104, 0.12, 19.764], [9.241, 5.485, 17.9], [1.601, 1.958, 23.228], [0.306, 0.212, 23.601], [3.871, 9.281, 14.026], [9.438, 3.709, 22.128], [9.438, 7.21, 22.128], [0.305, 7.213, 23.604], [0.351, 1.963, 21.644], [6.746, 0.265, 15.182], [9.959, 0.133, 19.712], [7.955, 7.11, 17.213], [5.58, 5.399, 19.497], [3.074, 8.958, 21.84], [4.239, 5.705, 17.753], [8.192, 3.7, 17.597], [7.997, 0.208, 23.65], [9.593, 2.181, 17.959], [8.602, 0.158, 18.075], [4.466, 3.735, 20.015], [2.746, 7.206, 23.652], [3.073, 1.961, 21.839], [6.847, 7.015, 19.091], [8.323, 8.96, 21.84], [3.36, 0.262, 17.945], [2.747, 3.708, 23.653], [0.608, 8.146, 14.556], [9.437, 0.21, 22.126], [4.51, 0.198, 19.88], [5.868, 1.87, 19.543], [2.075, 1.584, 18.655], [4.186, 0.21, 22.127], [5.555, 0.213, 23.6], [0.352, 5.463, 21.645], [8.323, 1.96, 21.838], [5.555, 7.212, 23.603], [0.412, 8.689, 19.612], [0.352, 8.962, 21.644], [0.463, 5.438, 14.96], [7.337, 9.069, 17.725], [6.852, 5.458, 23.229], [5.602, 8.962, 21.645], [4.458, 7.224, 19.997], [6.868, 3.8, 19.14], [7.997, 3.708, 23.652], [0.419, 2.259, 19.443], [8.803, 1.217, 14.677], [1.545, 6.891, 19.481], [5.939, 1.934, 16.134], [2.022, 7.539, 16.747], [4.66, 1.971, 17.953], [2.63, 0.804, 14.472], [2.251, 8.293, 12.931], [4.973, 3.646, 15.781], [0.636, 8.992, 16.356], [2.009, 10.381, 16.381], [2.047, 4.466, 14.325], [9.627, 10.398, 16.311], [7.135, 1.606, 17.81], [0.875, 10.023, 12.538], [3.032, 3.499, 17.639], [4.594, 8.96, 17.811], [4.365, 0.581, 16.011], [6.008, 7.513, 15.759], [5.302, 9.348, 15.373], [2.209, 2.869, 15.393]]}, "structure_after_r2SCAN": {"cell_angstrom": [10.5, 10.5, 29.0], "elements": "O Si Si O O Si Si O O Si O O Si O O O O O Si O O O O O O O O O Si O O Si O O O Si Si O O O Si O O O Si O O Si O O Si Si Si O Si O O O O Si O O Si Si Si O Si Si O O O O O O Hf O Hf Hf O O O O Hf Hf O Hf O O O O O O Hf Hf O O Hf Hf O O Hf O O Hf Hf O O O O Hf Hf O O Hf O O Hf O O O O O Hf O O Hf O Hf O Hf O O O O Hf O O O Hf O O O O Hf Ca O Sn O O Ca Ca O Sn O Sn O O O Ca O O O Sn O", "tags": "01110100000101101000111101010101000000001111011110100011100101011101100111221122212122111222121122112212222111121121112212121211122222121122112111111111111111111111", "positions_angstrom": [[0.079, 10.281, 7.699], [7.541, 2.493, 11.72], [7.219, 5.161, 10.899], [1.227, 3.609, 9.852], [1.404, 2.57, 7.495], [6.591, 3.037, 9.108], [5.028, 10.358, 7.063], [2.867, 2.865, 5.385], [10.083, 4.404, 7.719], [9.795, 4.608, 6.107], [2.537, 8.238, 8.468], [7.716, 2.386, 10.078], [1.362, 2.436, 5.874], [8.654, 8.028, 11.174], [4.26, 0.35, 10.98], [9.0, 10.304, 5.54], [6.571, 7.452, 9.332], [5.268, 10.115, 8.643], [1.043, 3.939, 8.295], [8.203, 4.44, 5.756], [8.59, 9.11, 8.893], [6.074, 6.216, 11.436], [1.52, 1.293, 11.19], [1.032, 9.363, 9.986], [4.459, 1.349, 6.76], [9.782, 6.142, 12.601], [0.972, 0.906, 5.483], [4.437, 8.238, 10.512], [0.024, 10.211, 6.062], [1.161, 3.657, 12.387], [4.045, 9.175, 6.53], [4.704, 1.922, 10.982], [6.815, 3.069, 7.539], [0.403, 8.743, 5.54], [2.076, 5.134, 7.9], [9.358, 0.05, 8.751], [3.682, 5.298, 8.122], [0.218, 3.483, 5.347], [10.279, 6.094, 5.658], [7.656, 1.917, 5.42], [5.253, 6.86, 10.165], [8.661, 5.66, 10.332], [7.495, 4.102, 12.063], [3.453, 2.89, 11.336], [0.621, 7.326, 6.281], [4.15, 5.745, 9.641], [5.946, 2.058, 12.017], [5.102, 9.71, 10.206], [6.647, 9.639, 10.74], [2.228, 7.192, 6.07], [9.455, 6.36, 14.225], [4.264, 2.882, 6.231], [7.805, 0.562, 6.285], [8.265, 0.832, 7.83], [0.559, -0.021, 11.08], [5.2, 2.296, 9.486], [6.509, 4.578, 9.569], [6.435, 10.212, 6.281], [4.238, 3.925, 7.489], [9.599, 6.707, 11.103], [4.31, 6.599, 7.369], [0.567, 6.949, 10.385], [3.308, 7.849, 7.079], [1.82, 2.874, 11.172], [1.062, 7.996, 9.145], [9.775, 0.576, 10.207], [7.058, 3.302, 5.968], [7.614, 8.536, 10.024], [2.759, 5.632, 14.248], [5.545, 3.432, 5.352], [0.199, 7.421, 7.865], [8.62, 1.739, 12.552], [8.789, 6.912, 19.654], [9.11, 8.05, 17.422], [3.381, 3.386, 21.666], [-0.501, 3.389, 23.141], [5.181, 8.626, 19.012], [2.299, 7.179, 17.88], [4.797, 5.141, 21.184], [2.267, 5.136, 21.378], [1.941, -0.115, 23.189], [1.394, 8.993, 18.428], [6.045, 1.636, 22.767], [-0.772, 5.15, 19.06], [7.518, 5.137, 21.379], [6.046, 8.635, 22.767], [0.482, 3.712, 18.528], [8.054, 6.5, 15.009], [5.898, 4.99, 16.996], [7.19, 6.885, 23.19], [4.75, 3.389, 23.139], [4.794, 1.639, 21.181], [4.353, 5.309, 15.507], [0.796, 8.634, 22.768], [6.968, 2.71, 15.484], [8.731, 3.426, 19.61], [0.796, 5.135, 22.769], [3.382, 6.887, 21.668], [6.32, -0.212, 19.37], [8.437, 5.143, 17.477], [0.796, 1.636, 22.767], [-0.5, -0.111, 23.14], [3.379, 8.805, 13.859], [8.633, 3.386, 21.667], [8.632, 6.888, 21.667], [-0.501, 6.891, 23.143], [-0.455, 1.64, 21.183], [6.046, -0.046, 14.884], [9.159, -0.21, 19.294], [7.14, 6.778, 16.846], [4.879, 5.078, 18.932], [2.268, 8.635, 21.379], [3.377, 5.405, 17.288], [7.42, 3.347, 17.346], [7.191, -0.115, 23.189], [8.808, 1.81, 17.56], [7.798, -0.152, 17.688], [3.65, 3.484, 19.529], [1.94, 6.883, 23.191], [2.267, 1.638, 21.378], [6.116, 6.788, 18.809], [7.517, 8.637, 21.379], [2.568, 0.002, 17.49], [1.942, 3.386, 23.192], [-0.354, 7.849, 14.259], [8.631, -0.113, 21.666], [3.707, -0.145, 19.417], [5.087, 1.55, 19.131], [1.318, 1.269, 18.315], [3.381, -0.113, 21.666], [4.749, -0.109, 23.139], [-0.453, 5.141, 21.184], [7.518, 1.638, 21.377], [4.749, 6.89, 23.142], [-0.374, 8.367, 19.162], [-0.454, 8.64, 21.183], [-0.223, 5.118, 14.865], [6.524, 8.763, 17.27], [6.046, 5.135, 22.768], [4.796, 8.64, 21.184], [3.669, 6.921, 19.509], [6.136, 3.374, 18.946], [7.192, 3.385, 23.191], [-0.37, 1.926, 19.032], [8.034, 0.877, 14.372], [0.744, 6.561, 18.957], [5.18, 1.666, 15.727], [1.34, 7.358, 16.218], [3.903, 1.705, 17.527], [1.984, 0.541, 14.037], [1.74, 7.656, 13.152], [4.298, 3.383, 15.193], [-0.124, 8.767, 15.982], [1.235, 10.161, 15.94], [1.382, 4.18, 14.253], [8.856, 10.113, 15.975], [6.34, 1.286, 17.426], [0.641, 9.815, 12.531], [2.295, 3.238, 17.464], [3.85, 8.667, 17.296], [3.65, 0.309, 15.614], [5.423, 7.094, 15.487], [4.684, 9.004, 15.278], [1.564, 2.574, 15.269]]}, "run_times": ["melt and quench of 2 cells with the learned potential PET-MAD, 64 runs (164 atoms): 2,916 to 5,098 s each on 4 vCPUs (AMD EPYC, Intel Xeon).", "r²SCAN relaxation, 128 runs (164 atoms): 119 to 1,020 s each on 16 vCPUs (AMD EPYC, Intel Xeon).", "HSE06 single point, 2 runs (164 atoms): 821 to 843 s each on 16 vCPUs (Intel Xeon)."]}